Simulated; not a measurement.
{"formula": "ZnAl2S4", "space_group": "Fd-3m", "property": "point defect", "of": {"defect": "Si on Al's site"}, "method": {"name": "HSE06 supercell at one k-point, with the atoms held where r²SCAN left them after a search in PBEsol, and corrected for its size", "program": "VASP 6.6.1, with our DFT code for the band gap and the permittivities, and pydefect 0.10.1 for the correction", "known_error": "Twenty donors' levels were 0.13 eV from measured ones on average, but the eight deeper than 0.1 eV were 0.3 off and the worst 1.2."}, "notes": ["Charges from +1 to −1 were calculated, in a supercell of 56 atoms whose images lie 10.0 Å apart. There, at one mean-value k-point, away from Γ, VASP relaxed eight defect structures with PBEsol, and then, with r²SCAN, the best at each charge that the defect held. A relaxation stops, often at its first step in the second functional, once it is predicted to gain under 4 meV more in the first or 8 meV in the second, and that gain is counted. One that runs out of steps may have up to 50 meV left. The size correction (after Kumagai and Oba) uses a static permittivity of 10.6.", "Only the nearest neighbours are listed, so longer bonds may be left out.", "The remaining notes are on the crystal's structure and ground state.", "The gap in r²SCAN is typically 20 to 30% too narrow, by our tests."], "caution": "Some of these results are doubtful; see the notes after them.", "structure": {"origin_choice": 2, "cell": {"a": 10.017}, "sites": [["Zn", "8a", 0.125, 0.125, 0.125], ["Al", "16d", 0.5, 0.5, 0.5], ["S", "32e", 0.2593, 0.2593, 0.2593]], "relaxed_in": "r²SCAN", "starting_structure": "a measured one from the Crystallography Open Database"}, "values": {"host_band_gap_eV": 3.43, "stable_charges": [1, 0, -1], "transition_levels": [{"charges": "+1/0", "above_valence_band_eV": 2.65, "below_conduction_band_eV": 0.78}, {"charges": "0/-1", "above_valence_band_eV": 2.88, "below_conduction_band_eV": 0.55}]}, "ground_state": {"method": "r²SCAN", "program": "our DFT code", "energy_above_hull_meV_per_atom": 0, "magnetic_order": "none"}, "notes_on_the_results": {"notes": ["VASP then ran HSE06 on three of the defect's structures and on the perfect cell, with the atoms held. Those are the states that were stable in r²SCAN or might become so, and the hybrid hasn't tested any other charge. The valence-band top is the perfect cell's highest level, moved by r²SCAN's step from its k-point to the true top, and the gap of 3.4 eV is HSE06's by our DFT code.", "As the Fermi level rises through the gap, the defect's charge goes from +1 to 0, then −1. (+1/0) lies 2.65 eV above the valence-band top and 0.78 eV below the conduction-band bottom. (0/−1) lies 2.88 eV above the valence-band top and 0.55 eV below the conduction-band bottom.", "Counting from the valence-band top, the study from r²SCAN's energies, in the same gap, has (+1/0) at 2.60 eV; (0/−1) at 2.93 eV.", "At a charge of +1, it has 6 S at 2.34 Å, where Al had 6 S at 2.41 Å. At a charge of 0, with one unpaired electron and 42% of the atoms' spin on one Si, it has 6 S at 2.41 Å, where Al had 6 S at 2.41 Å. At a charge of −1, it has 6 S at 2.53 Å, where Al had 6 S at 2.41 Å.", "The charge 0 is stable by only 0.11 eV, which is within this method's error, so it may not be stable at all. HSE06 often makes so wide a gap too narrow, by a few tenths of an eV or, in the widest, by over 2 eV, so levels may lie further from one edge or both than is given, and one just inside the true gap may be missed."]}, "run_times": {"this_property": ["Our DFT code, r²SCAN single point (14 atoms, 4×4×4 k-mesh): 5 s on 4 vCPUs (Intel Xeon).", "Our DFT code, HSE06 single point with band energies (14 atoms, 4×4×4 k-mesh, bands at 1 k-point): 45 s on 16 vCPUs (Intel Xeon).", "Our DFT code, r²SCAN single point with band energies (14 atoms, 4×4×4 k-mesh, bands at 4 k-points): 5 s on 4 vCPUs (Intel Xeon).", "Our DFT code, r²SCAN DFPT Γ-point phonons, permittivity and Born charges with their ground state (14 atoms, 4×4×4 k-mesh, further k-points of its own for the field's response): 23 s on 16 vCPUs (Intel Xeon).", "pydefect, finite-size charge corrections, 10 runs: 3 to 4 s each on 4 vCPUs, summing to 32 s.", "Its runs, timed or not, include those on the perfect crystal, and the semilocal search for the defect's structures."]}}